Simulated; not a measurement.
{"formula": "Ta2Nb5Sn", "space_group": "I4/mmm", "property": "Mössbauer parameters", "of": {"nucleus": "119Sn"}, "method": {"name": "r²SCAN", "program": "dft", "known_error": "In our tests its isomer shifts missed 27 measured ones by 0.12 mm/s on average, and its splittings were typically a quarter off, and too large for tin(II)."}, "notes": ["The parameters are for atoms at rest. Velocities are for the γ ray of 23.87 keV. The splitting has the sign of eQVzz, for the excited level's tabulated quadrupole moment Q of −132 mb (Stone, IAEA, INDC(NDS)-0833, 2021).", "The isomer shift is against CaSnO₃ or SnO₂, from the density at the nucleus by a straight line that is fitted to the measured shifts of 27 sites. How well it ranks similar crystals hasn't been tested.", "Spin–orbit coupling is left out, which can move the gradients at and beside Ta and Sn. In our tests it moved some heavy elements' by next to nothing, and Bi's in Bi₂Se₃ by over half."], "values": {"sites": {"Sn": {"isomer_shift_mm_per_s": 1.43, "quadrupole_splitting_mm_per_s": -0.27, "Vzz_1e21_V_per_m2": 3.26, "asymmetry": 0, "Vzz_axis": "along c"}}}, "structure": {"cell": {"a": 4.69, "c": 13.462}, "sites": [["Ta", "4e", 0, 0, 0.247], ["Nb", "2a", 0, 0, 0], ["Nb", "8g", 0, 0.5, 0.131], ["Sn", "2b", 0, 0, 0.5]], "relaxed_in": "r²SCAN", "starting_structure": "a calculated one from the Alexandria database"}, "ground_state": {"method": "r²SCAN", "program": "dft", "energy_above_hull_meV_per_atom": 89, "magnetic_order": "none"}, "notes_on_the_results": {"notes": ["By Löwdin's projections, Sn's valence shell holds 1.22 s and 3.02 p electrons, of which the p orbital along the axis of Vzz holds 0.98 electrons, and the two across it 1.02 each on average. These counts move charge from anions to cations, so they compare only between sites with like neighbours, and to about 0.03 electron. In our tests an imbalance of under 0.2 electron followed the gradient poorly. In a few test crystals an s electron was worth about +3.6 mm/s of shift, and a p electron −0.4."]}, "run_times": {"this_property": ["r²SCAN single point with electric field gradients (8 atoms, 2,700 k-points): 9 s on 16 vCPUs (AMD EPYC).", "r²SCAN single point with electric field gradients (8 atoms, 1,600 k-points): 21 s on 4 vCPUs (AMD EPYC).", "r²SCAN single point (8 atoms, 576 k-points): 16 s on 4 vCPUs (AMD EPYC).", "Together these used 4.9 vCPU-minutes."]}}